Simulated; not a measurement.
{"formula": "Dy4GaSbS9", "space_group": "Aea2", "property": "the gap in a hybrid made for molecules, with unscreened exchange at long range", "method": {"name": "a long-range corrected hybrid, starting from the crystal as relaxed in r²SCAN", "program": "dft", "settings": {"hybrid": "LC-wPBE"}, "run_in": "LC-ωPBE", "as_run": ["The DFT code calculated the crystal as relaxed in r²SCAN, with no atom moved, in LC-ωPBE, which has no exact exchange at short range and 100% at long range, on PBE."], "in_general": "CAM-B3LYP (Yanai et al., 2004) and LC-ωPBE (Vydrov and Scuseria, 2006) lack a crystal's screening. Spin–orbit coupling and zero-point motion are left out. Allowing for those, in our tests CAM-B3LYP's gaps were 1 to 3 eV too wide in semiconductors and main-group oxides, and LC-ωPBE's 4 to 5, reaching 5 and 7 with partly filled d shells. CAM-B3LYP was within about 1 eV in alkali halides and alkaline-earth fluorides. The DFT code gives the levels and the moments. Our own scripts find the band edges, taking levels between the k-mesh's points from a like hybrid of shorter range.", "caveats": ["The 4f electrons of Dy are held in the core, so these bands lack their levels, some of which may really lie inside a gap.", "Our PAW files hold the 4f electrons of Dy in the core, as those of a trivalent ion, so its 4f moments and levels are left out unless a method treats that shell by name."]}, "notes": ["The DFT code calculated the crystal as relaxed in r²SCAN, with no atom moved, in LC-ωPBE, which has no exact exchange at short range and 100% at long range, on PBE.", "The 4f electrons of Dy are held in the core, so these bands lack their levels, some of which may really lie inside a gap."], "values": {"band_gap_by_LC-ωPBE_in_eV": 7.91}, "structure": {"cell": {"a": 13.488, "b": 13.842, "c": 14.099}, "sites": [["Dy", "8b", 0.0995, 0.1716, 0], ["Dy", "8b", 0.1039, 0.1093, 0.4534], ["Dy", "8b", 0.1865, 0.1659, 0.719], ["Dy", "8b", 0.1883, 0.3902, 0.4919], ["Ga", "8b", 0.0903, 0.3947, 0.2272], ["Sb", "8b", 0.1141, 0.4204, 0.7634], ["S", "4a", 0, 0, 0.0081], ["S", "4a", 0, 0, 0.6341], ["S", "8b", 0.014, 0.1928, 0.8197], ["S", "8b", 0.0695, 0.254, 0.575], ["S", "8b", 0.0819, 0.0945, 0.257], ["S", "8b", 0.0996, 0.4093, 0.9366], ["S", "8b", 0.1886, 0.3005, 0.1322], ["S", "8b", 0.1968, 0.4866, 0.316], ["S", "8b", 0.2442, 0.2321, 0.3873], ["S", "8b", 0.2464, 0.0578, 0.0713]], "relaxed_in": "r²SCAN", "starting_structure": "a measured one from the Crystallography Open Database"}, "notes_on_the_results": {"notes": ["Band gap (LC-ωPBE): 7.91 eV, indirect, from a point near k = (0.35, 0.03, 0) to the zone-boundary point k = (0.5, 0, 1). The least direct gap is 7.97 eV, at a point near k = (0.28, 0.04, 0.06). r²SCAN's own gap is 2.61 eV, from a point near k = (0.35, 0.03, 0) to the zone-boundary point k = (0, 0, 1), and its least direct gap is 2.66 eV. Here k is in the reciprocal axes of the conventional cell."]}, "run_times": {"this_calculation": ["LC-ωPBE single point (60 atoms, 4 k-points): 4.3 min on 32 vCPUs (AMD EPYC).", "The DFT code, double-range-separated hybrid single point with band energies (60 atoms, 4 k-points, bands at 6 k-points): 23 min on 32 vCPUs (Intel Xeon).", "Together these used 15 vCPU-hours."]}}